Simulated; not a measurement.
{"formula": "KCu2P", "space_group": "I4_1/amd", "property": "refractive index and optical absorption", "method": {"name": "r²SCAN by independent particles, moved to HSE06's gap, without excitons, local fields, phonons or spin–orbit coupling", "program": "dft", "known_error": "In our tests on 54 crystals with direct gaps over 1.2 eV, it missed the refractive index measured below the gap by 3% on average, while Abbe numbers were about a quarter too high, and absorption near the edge was often only half the measured."}, "notes": ["The onsets share the error of HSE06's gap. In our tests on 80 compounds of Cu or Ag, HSE06 missed the measured gap by 0.35 eV on average, and was usually too narrow."], "caution": "Some of these results are doubtful; see the notes after them.", "structure": {"origin_choice": 2, "cell": {"a": 5.174, "c": 14.113}, "sites": [["K", "4a", 0, 0.75, 0.125], ["Cu", "8d", 0, 0, 0.5], ["P", "4b", 0, 0.25, 0.375]], "relaxed_in": "r²SCAN", "starting_structure": "a calculated one from the Alexandria database"}, "values": {"refractive_index_at_long_wavelengths": 2.95, "electronic_permittivity": 8.71, "refractive_index_at_589_nm": 4.29, "refractive_index_at_589_nm_by_polarisation": {"across c": 4.46, "along c": 4.19}, "birefringence_at_long_wavelengths": 0.267, "birefringence_at_589_nm": 0.268, "abbe_number": null, "onset_of_direct_absorption_at_1_per_μm_eV": 1.42, "onset_above_band_gap_eV": 0.0, "onset_of_direct_absorption_at_10_per_μm_eV": 1.85, "direct_absorption_at_589_nm_per_μm": 30, "efficiency_of_an_ideal_solar_cell_0.5_μm_thick_by_direct_absorption_percent": 32.8}, "ground_state": {"method": "r²SCAN", "program": "dft", "energy_above_hull_meV_per_atom": 86, "magnetic_order": "none"}, "notes_on_the_results": {"notes": ["Every transition is moved up by 0.60 eV, which makes the least direct gap 1.41 eV, as in HSE06. That is also its band gap.", "The transition across r²SCAN's least direct gap, at Γ, is allowed: its Kane energy 2|p|²/m is 4.29 eV, as a mean over polarisations (6.4 across c and 0.00 along c). That is summed over the 2 transitions within about 0.03 eV of the lowest.", "Some polarisation reaches 1 per μm at 1.41 eV, and at 2.07 eV all of them do, a spread of 0.66 eV. By axis, it is first reached at 1.41 eV across c and 2.07 eV along c.", "Up to 8 eV, the mean ε₂, smoothed by 0.1 eV, has peaks of 9.8 at 2.2 eV, 16 at 2.8 eV, 6.5 at 4.8 eV and 4.6 at 6.0 eV.", "Light of 589 nm lies above the direct gap, so the index there is the real part of a complex one, which we haven't tested and which can change fast with the wavelength. The mean index rises by 0.1602 from 656 to 486 nm, for an Abbe number of 20.3, which doesn't count, since the crystal absorbs at or near those wavelengths.", "Sunlight (AM1.5G) offers 32.3 mA/cm² above the band gap of 1.41 eV, of which a film 500 nm thick on a mirror, with no reflection at its front, absorbs 31.9. With only the radiative loss of a perfect absorber with that gap, a film's efficiency would be 32.8%.", "The remaining notes are on the crystal's structure and ground state.", "Another structure of this formula, one from our own calculations in space group Cmcm, lies 82 meV per atom below the crystal.", "At its size, the gap in r²SCAN is typically 20 to 40% too narrow, by our tests, and can be under half the real one."]}, "run_times": {"this_property": ["HSE06 single point with band energies (8 atoms, 72 k-points, bands at 3 k-points): 20 s on 16 vCPUs (Intel Xeon).", "r²SCAN single point with independent-particle optics (8 atoms, 200 k-points, 100-point k-mesh for the optics, 88 bands, k·p interpolation between the k-points): 33 s on 4 vCPUs (Intel Xeon).", "r²SCAN single point with independent-particle optics (8 atoms, 200 k-points, 1 k-point for the optics, 13 empty bands): 14 s on 4 vCPUs (Intel Xeon).", "Together these used 8.5 vCPU-minutes."]}}